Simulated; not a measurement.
{"formula": "Ti3Ni4Bi4", "space_group": "I-42m", "property": "band gap under pressure", "method": {"name": "r²SCAN, from cells of slightly less and more volume with the shape and atoms relaxed, at 0 K", "program": "dft", "known_error": "In our tests of r²SCAN on nine mostly stiff crystals without moments, the gap's dE/d ln V was on average 1.0 eV from the measured one and its dE/dP 7 meV per GPa, though a soft crystal's error per GPa can be many times that."}, "notes": ["The slopes leave out spin–orbit coupling, which can change them.", "The remaining notes are on the crystal's structure and ground state.", "Without spin–orbit coupling, the gap in r²SCAN of a compound of Pb, Bi or Po can be far wider than the real one, as it is in PbTe and Bi₂Te₃."], "caution": "Some of these results are doubtful; see the notes after them.", "values": {"gap_slope_with_pressure_meV_per_GPa": 1.9, "gap_slope_with_log_volume_eV": -0.21, "least_direct_gap_slope_with_log_volume_eV": -1.14, "hydrostatic_bulk_modulus_GPa": 109}, "structure": {"cell": {"a": 6.024, "c": 11.875}, "sites": [["Ti", "2a", 0, 0, 0], ["Ti", "4d", 0, 0.5, 0.25], ["Ni", "8i", 0.2308, 0.2308, 0.1303], ["Bi", "4c", 0, 0.5, 0], ["Bi", "4e", 0, 0, 0.2702]], "relaxed_in": "r²SCAN", "starting_structure": "a calculated one from the Open Quantum Materials Database"}, "ground_state": {"method": "r²SCAN", "program": "dft", "energy_above_hull_meV_per_atom": 0, "band_gap_eV": 0.59, "band_gap_with_spin_orbit_eV": 0.51, "magnetic_order": "none"}, "notes_on_the_results": {"notes": ["With 2% less and more volume (steps of 0.02 in ln V), and the shape and atoms relaxed, the pressure changes by +2.29 and −2.08 GPa, which is a bulk modulus of 109 GPa. Each 1% of volume changes a by 0.32% and c by 0.35%.", "The r²SCAN gap changes by +3 meV when squeezed and by −5 meV when stretched, so dE/d ln V is −0.21 eV and dE/dP is 1.9 meV per GPa.", "The least direct gap changes by +23 meV when squeezed and by −23 meV when stretched, so its dE/d ln V is −1.14 eV and its dE/dP is 10.4 meV per GPa.", "A slope of under 1 eV in the volume is within the method's error, so even its sign is unsure."]}, "run_times": {"this_property": ["r²SCAN relaxation in a fixed cell, 5 runs (11 atoms, 200 k-points): from 9 s (1 step) to 17 s (3 steps) on 16 vCPUs (AMD EPYC), summing to 68 s.", "r²SCAN single point with band energies, 3 runs (11 atoms, bands at 39 k-points): from 26 s to 29 s (both of those: 5×5×5 k-mesh) on 4 vCPUs (AMD EPYC), summing to 84 s.", "Together these used 24 vCPU-minutes."]}}